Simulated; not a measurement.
{"material": "amorphous SiO₂/largely crystalline HfO₂ with an oxide layer of 75% Dy and 25% Cs", "family": "dipole layers between amorphous silica and largely crystalline hafnia", "design": {"dopant": "Dy", "codopant": "Cs", "share": 25}, "added_cations_1e14_per_cm2": {"Cs": 1.81, "Dy": 5.44}, "method": "Learned potentials made this structure. NEP89 quenched the two films, and PET-MAD relaxed them, and then, with every mass set to 25 u, melted the middle of the stack at 5000 K, held it at 3200 K for 4.5 ps, cooled it to 1400 K in 9 ps and then to 100 K, and relaxed it. r²SCAN in our DFT code at 500 eV (PAW, Γ point, dipole correction) then relaxed it for up to 12 steps, towards 0.12 eV/Å. Atoms tagged 0 stayed where the potentials put them, and those tagged 2 moved as one body. The undoped stacks' and crystalline oxides' values were calculated beforehand in our DFT code, with the same PAW files. A threshold shift is the vacuum step of a blank, which is the same stack with a layer of HfO₂, less this stack's. The learned potential is poor for open 4f shells, so it melted Y in place of Dy, and only the DFT relaxation tells the two apart. There Dy is trivalent, with its 4f electrons held in the core, so their levels are left out of the gap.", "check_against_measurements": "This method missed its check: for six elements, differences between mean shifts were 0.32 V off, where 0.25 was allowed and predicting no change gives 0.44. That supports a large change's direction, and not its size. The other quantities are unchecked. No measured shift was compared for Cs. Measured with Dy alone, in other stacks: about −0.25 V from a 1 nm cap, of which an unknown share reached the interface (Van Elshocht et al., Journal of Vacuum Science and Technology B 27, 209, 2009).", "limits": "There is no silicon channel, gate metal or fixed charge, and the layer was put at the interface by hand. The potentials have no explicit long-range electrostatics. PET-MAD's energies favour large dipoles more than r²SCAN's do, so it probably exaggerates differences between layers. The slab's free faces can set its gap. The melt's height is fixed by an assumed volume for each oxide, which the added thickness mostly repeats.", "note": "This is one small glass. Its step scatters from glass to glass by 0.6 to 1.2 V, depending on the layer, so only the mean of many is a prediction. A state's shares are as our DFT code divides it among the atoms, and another division would give other shares.", "caution": "Some of these results are doubtful; see the notes after them.", "zero_of_the_shifts": "The blank only adds HfO₂ to HfO₂, which should shift nothing, yet its vacuum step lies 0.26 ± 0.05 V from that of the stack with no layer, for an unknown cause. So the zero of these shifts is unsure by about that much, and those from the blank were mostly more negative than the measured ones.", "threshold_shift_of_all_cells_V": {"mean": -0.76, "standard_error": 0.079, "cells": 125, "mean_from_the_stack_with_no_layer": -0.489}, "r2SCAN": {"vacuum_step_hafnia_less_silica_eV": -0.551, "slab_gap_eV": 4.165, "highest_filled_state_shares": {"O": 0.95, "Si": 0.0, "Hf": 0.04, "Dy": 0.01, "Cs": 0.0}, "lowest_empty_state_shares": {"O": 0.62, "Si": 0.15, "Hf": 0.08, "Dy": 0.12, "Cs": 0.02}, "threshold_shift_V": -1.067, "largest_force_left_eV_per_angstrom": 0.259, "dopants": {"Cs": {"effective_coordination_number": 7.24, "oxygen_bond_angstrom": 3.076, "share_of_its_oxygens_on_Si": 0.56, "share_of_its_oxygens_on_Hf": 0.5}, "Dy": {"effective_coordination_number": 5.22, "oxygen_bond_angstrom": 2.262, "share_of_its_oxygens_on_Si": 0.38, "share_of_its_oxygens_on_Hf": 0.54}}, "Si_O_Si_bridges": 43, "oxygens_on_one_Si": 9, "O_O_bonds": 0}, "structure_from_the_learned_potentials": {"cell_angstrom": [10.5, 10.5, 29.0], "elements": "O O O O Si O Si O O O O O Si O O Si Si Si O Si Si O O O Si O Si O O Si O O O Si O O O O O Si Si O O Si O O O O O Si Si O O O O O O Si Si O Si O O O Si Si O O Si O O Si O O Hf Hf O O O O O O O O O Hf Hf O Hf O Hf Hf Hf Hf O O Hf O Hf O O O O O O O O Hf Hf O Hf Hf Hf O O O Hf O O O O O O Hf O Hf O O O O O O Hf Hf O O O Hf O O O O Hf Hf O O Dy Dy Cs Dy Dy Dy Cs O O O Dy O O O O O", "tags": "101100001101111010111001000011101101111100010001011101000000111001010010112112121122211212111222212212111212222211222221211211111212212111122212111111111111111111", "positions_angstrom": [[2.598, 6.474, 12.645], [8.443, 6.073, 7.579], [4.335, 6.115, 10.537], [4.225, 8.615, 9.51], [9.724, 2.888, 8.06], [2.887, 0.908, 7.765], [4.263, 3.494, 6.732], [10.034, 6.24, 5.569], [0.51, 9.346, 9.996], [0.979, 0.923, 11.579], [4.219, 4.968, 6.066], [7.714, 7.724, 11.947], [3.422, 1.82, 9.056], [0.642, 5.466, 14.422], [8.985, 6.49, 10.067], [7.697, 0.242, 5.59], [1.309, 2.477, 11.343], [8.454, 5.959, 5.946], [7.919, 4.179, 9.924], [8.909, 6.636, 11.68], [2.068, 6.188, 14.492], [3.634, 6.554, 7.927], [2.22, 6.694, 5.763], [10.363, 3.308, 11.13], [1.938, 1.7, 6.678], [7.77, 4.581, 5.356], [6.352, 8.117, 5.85], [4.83, 7.526, 5.705], [5.494, 9.378, 11.682], [5.137, 9.818, 10.139], [8.171, 2.292, 11.931], [3.028, 2.708, 5.976], [8.899, 8.806, 8.702], [8.752, 5.32, 9.012], [8.655, 2.882, 6.873], [9.16, 1.976, 9.306], [1.956, 7.732, 14.928], [8.703, 5.37, 12.612], [2.343, 2.461, 10.107], [8.788, 2.922, 10.6], [7.491, 9.409, 8.233], [9.236, 10.458, 5.146], [0.541, 7.594, 7.664], [0.397, 9.939, 11.531], [6.641, 9.567, 5.118], [3.904, 3.24, 8.325], [10.012, 4.357, 8.695], [6.594, 9.908, 9.466], [6.643, 8.289, 7.432], [3.604, 7.111, 9.468], [4.275, 5.867, 12.16], [1.66, 8.987, 12.242], [7.672, 0.173, 7.224], [9.598, 9.9, 12.439], [0.144, 10.117, 7.431], [0.609, 8.67, 5.263], [5.844, 3.1, 6.562], [0.024, 8.908, 8.512], [0.727, 7.261, 6.063], [7.322, 1.73, 5.038], [6.301, 8.253, 12.601], [0.007, 7.099, 11.949], [2.1, 7.201, 10.169], [1.306, 0.767, 5.506], [0.179, 10.134, 5.801], [1.564, 7.403, 11.684], [0.671, 2.4, 7.479], [4.43, 4.404, 12.686], [3.73, 6.478, 6.33], [7.495, 7.1, 5.304], [4.387, 0.769, 9.891], [7.357, 3.101, 5.944], [8.907, 7.133, 19.012], [2.308, 1.864, 19.878], [7.461, 7.154, 23.534], [1.802, 3.915, 19.933], [5.878, 7.223, 18.573], [8.609, 1.904, 23.962], [2.264, 5.977, 19.714], [8.935, 3.655, 22.149], [2.732, 2.424, 16.411], [2.162, 8.633, 19.496], [3.358, 5.4, 23.96], [0.961, 3.651, 21.956], [0.922, 8.903, 23.915], [1.136, 0.228, 19.793], [9.182, 3.356, 19.327], [8.61, 8.902, 23.962], [5.746, 3.644, 19.663], [6.209, 3.656, 21.949], [2.147, 8.894, 17.212], [2.41, 9.864, 14.304], [0.542, 7.141, 19.673], [7.461, 3.654, 23.536], [3.364, 8.907, 23.958], [6.168, 8.905, 23.903], [4.8, 8.906, 22.429], [9.762, 2.127, 14.641], [10.052, 8.904, 22.44], [3.363, 1.904, 23.958], [2.376, 0.234, 18.044], [3.68, 3.654, 22.141], [3.648, 3.77, 19.072], [3.694, 9.526, 15.74], [0.346, 8.037, 17.739], [3.685, 7.154, 22.149], [5.072, 5.569, 20.344], [4.8, 1.906, 22.428], [7.464, 0.152, 23.535], [0.919, 1.905, 23.917], [10.052, 1.905, 22.441], [2.214, 3.652, 23.539], [6.075, 0.075, 19.828], [4.969, 1.82, 20.309], [8.933, 7.157, 22.144], [6.164, 5.405, 23.906], [2.214, 7.154, 23.54], [6.211, 7.152, 21.947], [0.963, 7.157, 21.955], [3.483, 7.486, 17.544], [3.684, 0.157, 22.142], [0.649, 3.489, 18.431], [9.0, 2.883, 17.395], [2.218, 0.153, 23.54], [4.81, 9.002, 20.318], [3.91, 7.286, 19.435], [10.162, 1.915, 20.382], [7.802, 9.823, 17.061], [5.574, 3.108, 17.698], [0.916, 5.408, 23.907], [3.219, 0.981, 13.689], [8.606, 5.407, 23.958], [4.797, 5.403, 22.431], [3.664, 1.93, 18.126], [6.168, 1.907, 23.902], [7.532, 4.767, 19.561], [10.306, 5.194, 20.294], [7.13, 6.799, 19.923], [10.264, 8.997, 20.325], [8.936, 0.154, 22.149], [0.962, 0.153, 21.96], [6.211, 0.153, 21.949], [9.025, 9.155, 18.492], [10.048, 5.407, 22.434], [6.652, 8.915, 14.021], [1.055, 10.254, 15.638], [5.848, 9.784, 15.894], [8.315, 0.877, 13.58], [9.428, 7.815, 14.992], [0.479, 1.8, 16.683], [10.104, 3.916, 13.405], [3.366, 3.07, 14.193], [5.673, 5.748, 16.139], [5.265, 6.988, 12.821], [7.522, 9.182, 19.841], [7.41, 2.0, 19.442], [7.218, 1.777, 17.164], [1.708, 3.223, 12.718], [5.306, 0.449, 17.949], [10.261, 0.291, 18.289], [6.712, 1.1, 15.098], [3.197, 5.21, 14.974]]}, "structure_after_r2SCAN": {"cell_angstrom": [10.5, 10.5, 29.0], "elements": "O O O O Si O Si O O O O O Si O O Si Si Si O Si Si O O O Si O Si O O Si O O O Si O O O O O Si Si O O Si O O O O O Si Si O O O O O O Si Si O Si O O O Si Si O O Si O O Si O O Hf Hf O O O O O O O O O Hf Hf O Hf O Hf Hf Hf Hf O O Hf O Hf O O O O O O O O Hf Hf O Hf Hf Hf O O O Hf O O O O O O Hf O Hf O O O O O O Hf Hf O O O Hf O O O O Hf Hf O O Dy Dy Cs Dy Dy Dy Cs O O O Dy O O O O O", "tags": "101100001101111010111001000011101101111100010001011101000000111001010010112112121122211212111222212212111212222211222221211211111212212111122212111111111111111111", "positions_angstrom": [[2.783, 6.592, 12.468], [8.443, 6.073, 7.579], [4.556, 6.451, 10.438], [4.167, 8.807, 9.347], [9.724, 2.888, 8.06], [2.887, 0.908, 7.765], [4.263, 3.494, 6.732], [10.034, 6.24, 5.569], [0.589, 9.425, 9.917], [0.992, 0.951, 11.679], [4.219, 4.968, 6.066], [7.741, 7.784, 11.686], [3.39, 1.846, 9.052], [0.99, 5.616, 14.339], [9.136, 6.474, 10.032], [7.697, 0.242, 5.59], [1.288, 2.508, 11.36], [8.454, 5.959, 5.946], [7.908, 4.215, 9.899], [8.994, 6.729, 11.621], [2.408, 6.38, 14.347], [3.634, 6.554, 7.927], [2.22, 6.694, 5.763], [10.286, 3.275, 11.199], [1.938, 1.7, 6.678], [7.77, 4.581, 5.356], [6.352, 8.117, 5.85], [4.83, 7.526, 5.705], [5.448, 9.434, 11.615], [5.128, 9.916, 10.077], [7.972, 2.209, 11.748], [3.028, 2.708, 5.976], [8.9, 8.811, 8.72], [8.768, 5.325, 9.004], [8.655, 2.882, 6.873], [9.167, 1.979, 9.29], [2.358, 7.947, 14.71], [8.776, 5.548, 12.669], [2.254, 2.45, 10.066], [8.727, 2.914, 10.569], [7.491, 9.409, 8.233], [9.236, 10.458, 5.146], [0.541, 7.594, 7.664], [0.453, 9.959, 11.454], [6.641, 9.567, 5.118], [3.904, 3.24, 8.325], [10.012, 4.357, 8.695], [6.607, 9.945, 9.452], [6.643, 8.289, 7.432], [3.652, 7.266, 9.378], [4.465, 6.09, 12.024], [1.786, 9.042, 12.055], [7.672, 0.173, 7.224], [9.631, 9.779, 12.274], [0.144, 10.117, 7.431], [0.609, 8.67, 5.263], [5.844, 3.1, 6.562], [0.024, 8.908, 8.512], [0.727, 7.261, 6.063], [7.322, 1.73, 5.038], [6.438, 8.395, 12.475], [0.126, 7.13, 11.879], [2.148, 7.233, 10.044], [1.306, 0.767, 5.506], [0.179, 10.134, 5.801], [1.665, 7.448, 11.564], [0.671, 2.4, 7.479], [4.744, 4.588, 12.314], [3.73, 6.478, 6.33], [7.495, 7.1, 5.304], [4.418, 0.874, 9.872], [7.357, 3.101, 5.944], [9.604, 7.591, 18.37], [3.02, 2.362, 19.224], [8.185, 7.668, 22.838], [2.486, 4.417, 19.215], [6.693, 7.807, 17.736], [9.333, 2.418, 23.266], [2.97, 6.477, 18.912], [9.659, 4.169, 21.453], [3.326, 2.766, 15.839], [2.874, 9.06, 18.793], [4.083, 5.914, 23.264], [1.686, 4.165, 21.261], [1.646, 9.417, 23.219], [1.767, 0.775, 19.131], [9.848, 3.869, 18.624], [9.334, 9.416, 23.267], [6.406, 4.147, 18.948], [6.934, 4.17, 21.254], [2.758, 9.354, 16.524], [2.894, 10.236, 13.621], [1.249, 7.623, 19.015], [8.186, 4.168, 22.84], [4.089, 9.421, 23.263], [6.893, 9.419, 23.208], [5.525, 9.42, 21.733], [9.71, 2.206, 14.408], [10.777, 9.418, 21.744], [4.088, 2.418, 23.262], [2.93, 0.709, 17.378], [4.405, 4.168, 21.446], [4.346, 4.263, 18.359], [4.194, 9.956, 14.999], [0.976, 8.552, 17.128], [4.409, 7.668, 21.453], [5.797, 6.132, 19.591], [5.524, 2.42, 21.733], [8.188, 0.667, 22.84], [1.644, 2.419, 23.221], [10.776, 2.419, 21.745], [2.938, 4.166, 22.843], [6.901, 0.641, 19.189], [5.682, 2.34, 19.636], [9.658, 7.671, 21.448], [6.888, 5.919, 23.21], [2.938, 7.668, 22.844], [6.935, 7.666, 21.252], [1.687, 7.671, 21.26], [4.409, 8.234, 16.821], [4.408, 0.671, 21.446], [1.326, 3.923, 17.738], [9.601, 3.496, 16.717], [2.943, 0.668, 22.845], [5.559, 9.456, 19.642], [4.626, 7.846, 18.738], [10.882, 2.422, 19.692], [8.416, 10.286, 16.502], [6.268, 3.446, 17.05], [1.641, 5.922, 23.212], [3.587, 1.31, 12.861], [9.331, 5.921, 23.263], [5.522, 5.918, 21.735], [4.342, 2.346, 17.523], [6.892, 2.421, 23.207], [8.203, 5.238, 18.837], [11.035, 5.67, 19.589], [7.796, 7.33, 19.212], [10.988, 9.517, 19.647], [9.661, 0.668, 21.454], [1.687, 0.667, 21.264], [6.936, 0.667, 21.254], [9.703, 9.623, 17.879], [10.772, 5.921, 21.739], [6.996, 9.111, 13.793], [1.617, 10.684, 15.002], [6.207, 9.813, 15.814], [8.327, 0.816, 13.34], [9.758, 7.946, 14.801], [1.069, 2.161, 16.114], [10.222, 4.112, 13.43], [3.768, 3.261, 13.736], [6.269, 5.905, 15.476], [5.406, 7.16, 12.815], [8.231, 9.609, 19.259], [8.142, 2.344, 18.741], [7.932, 2.102, 16.418], [1.753, 3.354, 12.657], [5.877, 0.825, 17.439], [10.838, 0.814, 17.66], [6.802, 1.224, 14.766], [3.624, 5.436, 14.643]]}, "notes_on_the_results": {"known_limit": "Where our DFT code holds a lanthanide's 4f shell in the core, it uses pslibrary's PAW files with an added f projector. That projector was set by agreement with VASP, so a repeat in VASP isn't wholly independent. "}, "run_times": ["melt and quench of 2 cells with the learned potential PET-MAD, 64 runs (162 atoms): 1,912 to 5,877 s each on 4 vCPUs (AMD EPYC, Intel Xeon).", "r²SCAN relaxation in our DFT code, 126 runs (162 atoms): 134 to 1,678 s each on 16 vCPUs (AMD EPYC, Intel Xeon).", "HSE06 single point in our DFT code, 4 runs (162 atoms): 499 to 772 s each on 16 vCPUs (AMD EPYC)."]}